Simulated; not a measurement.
{"formula": "ZrNbW6", "space_group": "P4/mmm", "property": "optical response and colour of a metal", "method": {"name": "r²SCAN", "program": "dft", "known_error": "In our tests on 21 metals, its reflectance near 633 nm missed the measured one by 4 percentage points in the median, but by 19 to 28 in copper, TiN and AuAl₂, and in an earlier test by 38 in VN."}, "notes": ["The spectrum is that of independent particles, without local fields or spin–orbit coupling. The free electrons' damping isn't calculated, but taken as 0.1 eV. The transitions between bands are smeared by 0.1 eV, and their lifetimes, which would smooth peaks and dips, are left out.", "A reflectance is a flat surface's at normal incidence, and the colour is that of its mirror reflection in daylight. They and ε are means over polarisations. The film is free-standing and has that mean ε, and the sunlight is AM1.5G. The sphere is far smaller than the wavelength, and a value for a range is a mean over photon energy.", "The lowest plasmon is taken as the first energy at which ε₁ rises through zero with an ε₂ under 2, or under 5 if that zero is sharp. The strongest peak of energy loss can lie far higher. Over 8 eV ε₁ often grazes zero, so the plasmon can be many eV wide, and another zero could have counted. Its energy hasn't been tested against measurement."], "values": {"unscreened_plasma_energy_of_free_electrons_eV": 7.04, "polarisation_of_plasmon_and_onset": "none, as they are those of the mean ε", "lowest_plasmon_eV": 15.02, "interband_onset_eV": null, "reflectance_percent": {"450 nm": 54, "550 nm": 53, "633 nm": 59, "650 nm": 60}, "permittivity_at_633_nm": {"ε1": -3.9, "ε2": 22}, "interband_ε2": {"0.5 eV": 57, "0.75 eV": 39, "1 eV": 23, "1.25 eV": 26, "1.5 eV": 29, "2 eV": 21, "3 eV": 20, "5 eV": 20}, "plasmonic_quality_−ε1/ε2_at_633_nm": 0.17, "colour_CIELAB": {"L*": 79, "a*": 3, "b*": 1, "C*": 3}, "sunlight_absorbed_by_an_opaque_piece_percent": 36, "daylight_through_a_10_nm_film_percent": 21, "width_of_hyperbolic_range_eV": 0.0, "absorption_of_a_small_sphere_in_water_um2_per_um3": {"400 to 700 nm": 12, "700 to 1350 nm": 4.4}, "mean_interband_ε2_from_800_to_2500_nm": 32}, "structure": {"cell": {"a": 4.546, "c": 6.433}, "sites": [["Zr", "1a", 0, 0, 0], ["Nb", "1d", 0.5, 0.5, 0.5], ["W", "1b", 0, 0, 0.5], ["W", "1c", 0.5, 0.5, 0], ["W", "4i", 0, 0.5, 0.254]], "relaxed_in": "r²SCAN", "starting_structure": "a calculated one from the Open Quantum Materials Database"}, "ground_state": {"method": "r²SCAN", "program": "dft", "energy_above_hull_meV_per_atom": 106, "magnetic_order": "none"}, "notes_on_the_results": {"notes": ["The free electrons' plasma energy is 7.04 eV (7.0 across c and 7.1 along c). The mean ε₁ first rises through zero at 2.16 eV, but with an ε₂ of 21 that is too damped to count as a plasmon. The lowest zero that is sharp, or has little loss, is the plasmon at 15.02 eV.", "Up to 8 eV, the mean ε₂ of the transitions between bands has local peaks of 29 at 1.5 eV and 21 at 5.2 eV. It is already over 1 at 0.3 eV, the lowest energy that is looked at, so no onset is given. A clear window, in which it stays under 1 just above the plasmon, is looked for only where the plasmon lies under 5 eV.", "The absorption of a small sphere of it in water has no strong, clear peak between 0.5 and 5 eV, but rises to 26 μm² per μm³ by 5 eV. The sphere's plasmon needs ε₁ near −3.5 and a small ε₂.", "From 2.98 eV to 3.47 eV, ε₁ is negative for one polarisation and positive for another. But to count as hyperbolic it has to be larger in size than ε₂ in both, and no such range is 0.05 eV wide. Within that stretch it comes nearest at 3.08 eV, where ε is 0.63 + 20i across c and −0.68 + 20i along c."]}, "run_times": {"this_property": ["r²SCAN single point with independent-particle optics (8 atoms, 490 k-points, 245-point k-mesh for the optics, 137 bands, k·p interpolation between the k-points): 2.3 min on 4 vCPUs (Intel Xeon)."]}}